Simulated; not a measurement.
{"formula": "La5IrSe4", "space_group": "I4/mmm", "property": "plasma frequency and Fermi velocity", "method": {"name": "r²SCAN+rVV10", "program": "The DFT code and BoltzTraP2 26.3.1", "known_error": "In our tests on 28 metals, its plasma frequencies missed the measured ones by 13% in the median and were mostly too high, most of all in the magnets Fe and FeSn, at 1.7 and 2.6 times the measured."}, "notes": ["BoltzTraP2 interpolated the bands from 456 irreducible k-points. The sums over the Fermi surface are at 300 K, without spin–orbit coupling. The plasma frequency is Drude's, unscreened. All electrons are taken to have one mean free path λ, which isn't calculated. Correlations that make electrons heavier are left out."], "structure": {"cell": {"a": 4.306, "c": 30.12}, "sites": [["La", "2a", 0, 0, 0], ["La", "4e", 0, 0, 0.2034], ["La", "4e", 0, 0, 0.4086], ["Ir", "2b", 0, 0, 0.5], ["Se", "4e", 0, 0, 0.102], ["Se", "4e", 0, 0, 0.3051]], "relaxed_in": "r²SCAN+rVV10", "starting_structure": "a calculated one from the Alexandria database"}, "values": {"plasma_frequency_eV": 3.05, "rms_fermi_velocity_1e5_m_per_s": 4.0, "resistivity_times_mean_free_path_1e-16_ohm_m2": 25.1, "lowest_plasma_frequency_eV": 1.87, "highest_plasma_frequency_eV": 3.49, "resistivity_times_mean_free_path_along_best_axis_1e-16_ohm_m2": 20.4, "resistivity_times_mean_free_path_along_worst_axis_1e-16_ohm_m2": 46.7}, "ground_state": {"method": "r²SCAN+rVV10", "program": "dft", "energy_above_hull_meV_per_atom": 23, "magnetic_order": "none"}, "notes_on_the_results": {"notes": ["The plasma frequency is 3.49 eV in the ab plane and 1.87 along c, with a root mean square of 3.05. On their own k-mesh, these sums have 0.62 states per eV and atom at the Fermi level.", "The resistivity times λ is 20.4 × 10⁻¹⁶ Ω m² in the ab plane and 46.7 along c, with a harmonic mean of 25.1."]}, "run_times": {"this_property": ["r²SCAN+rVV10 single point with band energies, 7 runs (10 atoms, 243 k-points): from 8 s (bands at 35 k-points) to 29 s (bands at 456 k-points) on 16 vCPUs (AMD EPYC), summing to 2.3 min.", "BoltzTraP2, band interpolation and Boltzmann transport, 4 runs (10 atoms, 5 bands): from 2 s (72 irreducible k-points) to 4 s (456 irreducible k-points) on 4 vCPUs (AMD EPYC), summing to 12 s.", "Together these used 38 vCPU-minutes."]}}